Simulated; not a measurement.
{"fragment": "Mo(HI)NI3", "formula": "MoHNI4", "face": "β-Mo₂N(001)", "about": "Part of a network of reactions for the thermal atomic layer deposition of Mo2N on itself. The slab was cut from the crystal at rev-vdW-DF2's lattice (a = 4.244, c = 7.987 Å), and is 10.3 Å thick, with its lowest 67% of atoms held and Mo and N outermost. In rev-vdW-DF2 it had the lowest surface energy of 12 endings with the film's own formula, of 8 low-index faces that aren't polar, each in its smallest cell. In rev-vdW-DF2's tests of this slab with Cl, CO and an adatom, a finer k-mesh than the energies' moved an energy of adsorption by up to 0.03 eV (1.3%), a wider cell (where the site was the same) by 0.01 eV (0.4%), and more held layers by 0.01 eV (0.6%), where the percentages are of those energies' mean size. In rev-vdW-DF2 3.5% of the bulk crystal's phonon modes are imaginary, down to 125i cm⁻¹, so it may distort, though this slab didn't. By that functional's static energies this ending would take up more N wherever the film is stable, so a lone fragment here binds to a face that would probably be partly covered. Vibrations are taken on a rigid slab, so by the reduced mass the stretch of a bond to one of its N, other than H's, can be a quarter or more too low. The film is taken to be this form of the crystal, though it may grow in another, or be amorphous.", "method": "Plane-wave PAW DFT. rev-vdW-DF2 made the structures and vibrations, from starts that learned potentials proposed, and r²SCAN+rVV10, optB88-vdW and RPBE are single points on those structures. optB88-vdW is close kin to rev-vdW-DF2, so their agreement shows little, and RPBE has no dispersion, so it binds large fragments too weakly. A star marks what is adsorbed. Each fragment is alone in its cell on a clean face, where a film that grows is crowded and rough. Energies are electronic, with no zero-point energy unless they say so. The slab is Mo72N36, with its lowest 72 atoms held, in a cell of 1.08 nm² by 30 Å, with a dipole correction. Its k-mesh is 2×2 shifted for structures and 3×3 shifted for energies, which are extrapolated from a Gaussian smearing of 0.2 eV. Each energy had a search for lower electronic states. rev-vdW-DF2's also tested for a magnet, and the other methods have spin only where it found one. Free molecules and solids were relaxed in rev-vdW-DF2 too, in cells and meshes of their own, and each method has one cutoff for them and the slab. Atoms count as bonded within 1.22 times the sum of their covalent radii plus 0.1 Å, and hollows of different stacking aren't told apart. Wavenumbers are with the slab held still, so by the reduced mass the stretch of a bond to one of its atoms is too low, by up to about half where that atom is much the lighter.", "search": "The learned potential PET-MAD relaxed 112 starts, which were made by docking it at random sites. It then tried 96 changes to the lowest. Another learned potential relaxed 144 more starts. DFT relaxed 3 of the proposed structures.", "known_errors": ["Against 9 binding energies of H, O and small molecules on Ru, Rh and Ir, derived from measurements, the mean absolute error was 0.33 eV (29% of the mean size) in rev-vdW-DF2, 0.49 (43%) in r²SCAN+rVV10, 0.33 (29%) in optB88-vdW and 0.29 (25%) in RPBE. In rev-vdW-DF2, all of them were too strong. RPBE's error is mostly that of NH₃ and two alkanes, which it binds too weakly or not at all. In rev-vdW-DF2, 7 differences between them of over 0.2 eV (0.61 on average) were 25% off, and 100% had the right sign. So rev-vdW-DF2 missed our pass mark (0.2 eV and 25%, with differences under 50% off and 85% right in sign). Trends between faces are barely tested. No measured case had a halogen, a precursor or a large ligand, or was on Mo or a compound.", "In all 26 whole reactions that were checked against tabulated enthalpies (of metal halides, carbonyls and RuO₄), all four methods put the way from the gaseous precursor to the film too far uphill, by a mean 1.6 to 1.9 eV a molecule (47% to 57% of the mean size). Their spread doesn't show this error, and how it's shared among the steps is unknown.", "A random 75 early fragments were searched again, about three times as hard and from another seed. In rev-vdW-DF2 that found a state over 0.1 eV lower (3% of a mean formation energy) in 6 of them, by at most 0.8 eV. The larger ones among them had had about 50 to 65 starts on PET-MAD, where later ones have 112."], "first_starts_that_became_something_else_on_PET-MAD": {"MoNI2* + H* + 2 I*": 27, "MoNI4* + H*": 18, "MoNI3* + H* + I*": 16, "Mo(HI)NI* + 2 I*": 10, "others": 34}, "formation_energy_eV": {"reaction": "Mo(solid) + 4 HI(g) + NH3(g) → Mo(HI)NI3* + 3 H2(g)", "rev-vdW-DF2": -5.65, "r²SCAN+rVV10": -6.15, "optB88-vdW": -5.98, "RPBE": -3.01, "range": "3.14 eV, 60% of their mean size (0.50 eV without RPBE)", "signs": "agree"}, "in_rev-vdW-DF2": {"bonded": "Mo to 3 Mo and 1 N; I to 2 Mo (×3); N to 1 Mo", "bonds_to_the_slab_Å": {"Mo1–N(s)": [2.19], "Mo1–Mo(s)": [2.68, 2.91, 3.37], "I4–Mo(s)": [2.9, 2.94], "I5–Mo(s)": [2.86, 3.4], "I6–Mo(s)": [2.9, 2.98], "N7–Mo(s)": [2.02]}, "own_bonds_Å": {"Mo1–I2": 2.91, "I2–H3": 1.65, "Mo1–I5": 2.87, "Mo1–I6": 2.88, "Mo1–N7": 1.76}, "bader_charge_e": -1.0, "bader_charges_e": {"Mo1": 1.16, "I2": 0.13, "H3": -0.06, "I4": -0.45, "I5": -0.41, "I6": -0.4, "N7": -0.97}, "work_function_eV": {"clean": 4.15, "with_it": 3.63}, "d_band_centre_of_the_bonded_atoms_when_clean_eV": -0.31, "largest_move_of_a_slab_atom_Å": 0.19, "wavenumbers_cm-1": "28 32 39 47 53 55 65 75 83 101 105 110 120 160 171 180 241 412 443 767 2033", "poses_and_their_eV_above_it_on_the_structures_mesh": [["Mo to 3 Mo and 1 N; I to 2 Mo (×3); N to 1 Mo", 0.0], ["Mo to 2 Mo; I to 1 Mo; I to 2 Mo; I to 3 Mo; N to 1 Mo", 0.1]], "structure_Å": "Mo1 0.00 0.00 1.89; I2 0.31 -0.12 4.78; H3 -0.19 1.38 5.25; I4 3.42 0.76 2.17; I5 0.75 -2.73 2.40; I6 -0.32 2.85 2.18; N7 -1.69 -0.50 1.82; Mo(s) 1.17 -0.82 -0.38; N(s) -0.31 0.75 -0.14; Mo(s) -1.89 -0.82 -0.16; Mo(s) 1.21 2.32 -0.22; Mo(s) 4.16 2.17 -0.29; Mo(s) 4.18 -0.67 -0.24; Mo(s) 1.14 -3.72 -0.26; Mo(s) -1.79 2.27 -0.34"}, "doubts": ["Some of these results are doubtful; see the notes after them."], "notes_on_the_results": {"doubts": ["It is 0.10 eV higher in rev-vdW-DF2 in the lowest pose found with no bond past the usual limit.", "In DFT 1 of its 3 starts didn't stay whole, and the lowest of those became Mo(HI)NI* + 2 I*, so this minimum may be a high and short-lived one, whose energy is no guide to how strongly the face binds it."]}, "run_times": ["a search for a fragment's poses with the learned potential PET-MAD (115 atoms): 1,709 s on 16 vCPUs (Intel Xeon).", "relaxations with a learned potential, and not DFT (115 atoms): 25 s on one shared H100.", "rev-vdW-DF2 relaxation of a slab, 4 runs (108 to 115 atoms): 56 to 777 s each on 16 vCPUs (AMD EPYC, Intel Xeon).", "rev-vdW-DF2 single point on a slab, with a search for lower electronic states, 3 runs (108 to 115 atoms): 44 to 733 s each on 16 vCPUs (AMD EPYC, Intel Xeon).", "r²SCAN+rVV10 single point on a slab, with a search for lower electronic states, 2 runs (108 to 115 atoms): 206 to 539 s each on 16 vCPUs (AMD EPYC, Intel Xeon).", "optB88-vdW single point on a slab, with a search for lower electronic states, 2 runs (108 to 115 atoms): 107 to 458 s each on 16 vCPUs (Intel Xeon).", "RPBE single point on a slab, with a search for lower electronic states, 2 runs (108 to 115 atoms): 61 to 86 s each on 16 vCPUs (AMD EPYC).", "rev-vdW-DF2 force constants of an adsorbate by finite differences in the DFT code, 2 runs (115 atoms): 811 to 901 s each on 16 vCPUs (Intel Xeon)."]}